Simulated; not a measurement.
{"formula": "BaSrAg2S2F2", "space_group": "P4mm", "property": "Seebeck coefficient against doping and temperature", "of": {"carriers": "holes"}, "method": {"name": "Boltzmann equation at a constant relaxation time, on HSE06's bands with spin–orbit coupling, as our own script fitted them to its levels and r²SCAN's", "program": "The DFT code and BoltzTraP2 26.3.1", "known_error": "In our only tests with gaps over 1 eV in r²SCAN, on three oxides and TiCoSb, whose gaps reach 2.2 eV, it fell short of all 14 measured coefficients, typically by a third. Our checks add no k-points between the lines that a note describes, so a value can occasionally be off by several times what they show, above all where many bands cross near an edge, as in a supercell."}, "notes": ["Each mass is that of one parabolic band with as many holes and the same conductivity or Seebeck coefficient.", "While one sign of carrier conducts, the coefficient depends on how the relaxation time changes with energy, and not on its length. The second set of values has scattering in proportion to the density of states, which in doped crystals missed measurements by more, nearly always falling short, and sometimes had the wrong sign.", "The highest power factor is sought among the dopings of 10¹⁷ to 10²¹ per cm³ that give the coefficient the carriers' own sign, and leave the Fermi level within 0.5 eV of the gap.", "Doping only moves the Fermi level in the static crystal's bands, which is crude at 10²¹ per cm³. Phonon drag and polarons are left out, and whether the crystal can be so doped or so heated isn't calculated.", "The remaining notes are on the crystal's structure and ground state.", "r²SCAN puts Cu's and Ag's filled d levels too high, so such a compound's gap is typically 0.6 to 1.1 eV too narrow, and can close."], "caution": "Some of these results are doubtful; see the notes after them.", "structure": {"cell": {"a": 4.155, "c": 9.253}, "sites": [["Ag", "2c", 0.5, 0, 0], ["Ba", "1a", 0, 0, 0.3447], ["Sr", "1b", 0.5, 0.5, 0.666], ["S", "1a", 0, 0, 0.8176], ["S", "1b", 0.5, 0.5, 0.1862], ["F", "2c", 0.5, 0, 0.5192]], "relaxed_in": "r²SCAN", "starting_structure": "a calculated one from the Open Quantum Materials Database"}, "values": {"net_doping_per_cm3": [1e+18, 1e+19, 1e+20, 1e+21], "seebeck_coefficient_microvolt_per_K": {"300 K": [634, 436, 239, 63], "600 K": [697, 499, 301, 109], "900 K": [732, 534, 335, 140]}, "seebeck_coefficient_with_scattering_by_density_of_states_microvolt_per_K": {"300 K": [602, 405, 217, 52], "600 K": [676, 478, 281, 89], "900 K": [709, 511, 312, 114]}, "seebeck_coefficient_by_axis_microvolt_per_K": {"a": {"300 K": [635, 436, 240, 63], "600 K": [697, 499, 301, 108], "900 K": [732, 534, 335, 140]}, "c": {"300 K": [null, null, null, null], "600 K": [null, null, null, null], "900 K": [null, null, null, null]}}, "conductivity_over_relaxation_time_1e18_per_ohm_m_s": {"300 K": [0.024, 0.24, 2.3, 21], "600 K": [0.022, 0.22, 2.1, 19], "900 K": [0.019, 0.19, 1.9, 17]}, "conductivity_over_relaxation_time_by_axis_1e18_per_ohm_m_s": {"a": {"300 K": [0.035, 0.35, 3.5, 32], "600 K": [0.032, 0.32, 3.2, 29], "900 K": [0.029, 0.29, 2.9, 26]}, "c": {"300 K": [null, null, null, null], "600 K": [null, null, null, null], "900 K": [null, null, null, null]}}, "fermi_level_below_the_valence_band_top_eV": {"300 K": [-0.12, -0.06, 0.0, 0.12], "600 K": [-0.3, -0.18, -0.06, 0.11], "900 K": [-0.5, -0.32, -0.14, 0.08]}, "conductivity_mass_in_electron_masses": {"300 K": [1.2, 1.2, 1.2, 1.3], "600 K": [1.3, 1.3, 1.3, 1.5], "900 K": [1.5, 1.5, 1.5, 1.6]}, "seebeck_mass_in_electron_masses": {"300 K": [3.0, 3.0, 2.9, 2.1], "600 K": [2.4, 2.4, 2.4, 2.0], "900 K": [2.1, 2.1, 2.1, 1.8]}, "highest_power_factor_over_relaxation_time_1e10_W_per_m_K2_s": {"300 K": 16, "600 K": 28, "900 K": 36}, "doping_at_that_power_factor_per_cm3": {"300 K": 2e+20, "600 K": 4e+20, "900 K": 6e+20}, "seebeck_coefficient_at_that_power_factor_microvolt_per_K": {"300 K": 166, "600 K": 174, "900 K": 181}, "gap_of_these_bands_eV": 2.38}, "ground_state": {"method": "r²SCAN", "program": "dft", "energy_above_hull_meV_per_atom": 6, "magnetic_order": "none"}, "notes_on_the_results": {"notes": ["The bands are r²SCAN's, corrected by a fit to HSE06's own levels at 47 k-points. Near the edges the fit misses a point that is left out of it by about 2 meV, on average.", "The bands have a gap of 2.38 eV, against a gap of 1.76 eV in r²SCAN with spin–orbit coupling.", "Within 0.3 eV of their top, the valence bands have maxima at Γ (one valley, shared by 2 bands).", "The sums count the calculated bands' states within 1.2 eV of the band edges, with BoltzTraP2's limit on the Fermi function's argument (fd._FD_XMAX) set to 60. For the second set, our script finds the mean squared velocity at each energy in bins of 0.005 meV, on up to eight randomly shifted k-meshes.", "BoltzTraP2 interpolated the bands from 449 k-points that symmetry leaves distinct, and misses further points near the edges by about 1 meV. The crystal's lattice planes lie up to 9.3 Å apart, so each k-point near a band edge was put on a line of 16 across the zone, at right angles to those planes. As a check, the sums were repeated with lines of half as many, and with a Fourier series that is smoother from one line to the next, each time with other random shifts. That changes the given tables of Seebeck coefficients and conductivities by 5% or less, with a coefficient's size taken as at least 86 μV/K and at most 500. Any that it changes by over 5%, or doesn't give, is null, as is an axis's coefficient wherever its conductivity is. So is any mass or power factor that rests on one, or itself changes by over 10%, or whose best doping isn't settled. The values along an axis are null wherever it conducts under 2% as well as the best, since the fit's errors of a few meV can exceed the bands' own dispersion along it.", "The values without an axis are for grains of all orientations side by side. It can conduct under 5% as well along c as it does at best, so the coefficient there is of little use."]}, "run_times": {"this_property": ["r²SCAN+SOC single point with band energies, 3 runs (8 atoms, 64 k-points): from 19 s (bands at 66 k-points) to 22 s (bands at 62 k-points) on 16 vCPUs (Intel Xeon), summing to 61 s.", "r²SCAN+SOC single point with band energies, 2 runs (8 atoms, 64 k-points): 18 s (bands at 4 k-points) and 28 s (bands at 10 k-points) on 4 vCPUs (Intel Xeon).", "Gaussian-process model of a hybrid's correction to the bands, 3 runs: 2 s each on 4 vCPUs (AMD EPYC), summing to 6 s.", "HSE06+SOC single point with band energies, 2 runs (8 atoms, 32 k-points, light settings): 1.9 min (bands at 21 k-points) and 2.1 min (bands at 16 k-points) on 16 vCPUs (Intel Xeon).", "r²SCAN+SOC single point with band energies, 2 runs (8 atoms, 64 k-points): 33 s (bands at 154 k-points) and 34 s (bands at 153 k-points) on 16 vCPUs (Intel Xeon).", "BoltzTraP2, band interpolation and Boltzmann transport, 3 runs (8 atoms, 10 bands): from 19 s (449 irreducible k-points) to 22 s (244 irreducible k-points) on 4 vCPUs (AMD EPYC), summing to 61 s.", "BoltzTraP2, band interpolation and search for valleys (8 atoms, 10 bands, 148 irreducible k-points): 4 s on 4 vCPUs (AMD EPYC).", "Together these used 1.8 vCPU-hours."]}}